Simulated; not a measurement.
{"formula": "BaZn(BO3)F", "space_group": "P-6", "property": "point defect", "of": {"defect": "Li on Zn's site"}, "method": {"name": "r²SCAN supercell at one k-point, searched from several starting structures in PBEsol, corrected for its size, and set against HSE06's band edges", "program": "VASP 6.6.1, with our DFT code for the band edges and the permittivity, and pydefect 0.10.1 for the correction", "known_error": "Twenty-four acceptors' levels were 0.26 eV from measured ones on average, and mostly too deep, and localised holes were up to 0.8 eV too deep; formation energies were 0.5 eV off for Schottky and Frenkel pairs, nearly all in halides, and a like calculation of neutral oxygen vacancies was 0.8 eV off."}, "notes": ["Charges from +1 to −1 were calculated, in a supercell of 56 atoms whose images lie 10.0 Å apart. There, at one mean-value k-point, away from Γ, VASP relaxed twelve defect structures with PBEsol, and then, with r²SCAN, the best at each charge that the defect held. A relaxation stops, often at its first step in the second functional, once it is predicted to gain under 4 meV more in the first or 8 meV in the second, and that gain is counted. One that runs out of steps may have up to 50 meV left. The size correction (after Kumagai and Oba) uses a static permittivity of 8.9 to 11.7 by axis.", "The remaining notes are on the crystal's structure and ground state.", "The gap in r²SCAN is typically 20 to 30% too narrow, by our tests."], "caution": "Some of these results are doubtful; see the notes after them.", "structure": {"cell": {"a": 5.062, "c": 4.294}, "sites": [["Ba", "1a", 0, 0, 0], ["Zn", "1d", "1/3", "2/3", 0.5], ["B", "1f", "2/3", "1/3", 0.5], ["O", "3k", 0.3837, 0.074, 0.5], ["F", "1c", "1/3", "2/3", 0]], "relaxed_in": "r²SCAN", "starting_structure": "a measured one from the Crystallography Open Database"}, "values": {"host_band_gap_eV": 5.47, "stable_charges": [0, -1], "further_charges_may_be_stable": true, "transition_levels": [{"charges": "0/-1", "above_valence_band_eV": 1.61, "below_conduction_band_eV": 3.87, "kind": "hole localised at the defect"}], "formation_energy_with_fermi_level_at_valence_band_top_eV": {"0": 1.47, "-1": 3.08}, "formation_energy_with_fermi_level_in_mid_gap_eV": 0.34, "growth_for_these_energies": {"favours_the_defect": "most", "chemical_potentials_from_elements_at_0_K_eV": {"Li": -3.19, "Zn": -2.17}, "in_equilibrium_with": ["the phases into which the crystal would decompose, in its place", "O₂ gas at 1000 K and 1 bar", "solid BaF₂ from the Materials Project", "solid ZnO from the Materials Project", "solid Ba₃B₆O₁₁F₂ from the Materials Project", "solid Ba₅Zn₂(BO₃)₄F₂ from the Materials Project", "solid LiBa₂B₅O₁₀ from the Materials Project"]}, "unpaired_electrons": {"0": 1, "-1": 0}, "capture_of_a_carrier": {"charge_before": 0, "captures": "electron", "zero_phonon_line_eV": 3.87, "relaxation_energy_eV": 1.38, "mean_phonon_energy_meV": 81, "huang_rhys_factor": 17.0, "classical_barrier_to_nonradiative_capture_eV": 1.12, "emission_peak_if_radiative_eV": 2.48, "emission_width_at_300_K_eV": 0.82}}, "ground_state": {"method": "r²SCAN", "program": "our DFT code", "energy_above_hull_meV_per_atom": 8, "magnetic_order": "none"}, "notes_on_the_results": {"notes": ["Aligned by the mean electrostatic potential, HSE06's valence-band top lies 0.88 eV below r²SCAN's, and its conduction-band bottom 0.38 eV above r²SCAN's, whose gap is 4.21 eV with the supercell's settings. Unless it is said below, a deep level stays put while those edges move, so its depth changes by that edge's shift.", "At the level (0/−1) the hole is localised on a single O (one with 1 B, 2 Ba and 1 Li neighbours). Its energy is taken from the orbital that it empties, in the distorted cell with that orbital filled, since r²SCAN would spread it out, and moves with the valence-band top from r²SCAN to HSE06. It isn't known whether the defect can turn positive, since no starting structure put a second hole into the first one's distortion.", "At a charge of −1, it has 3 O at 1.96 Å and 2 F at 2.17 Å, where Zn had 3 O at 1.95 Å and 2 F at 2.15 Å. At a charge of 0 the defect has the localised hole. 63% of its orbital is on one O, with 23% on another O nearby. The first O's bond to B, of 1.35 Å, lengthens by 0.02 Å, its bond to Li, of 1.96 Å, lengthens by 0.24 Å, and its 2 bonds to Ba, of 2.72 Å, lengthen by 0.14 Å.", "These energies put the crystal 8 meV per atom above its competing phases of other formulas, which is within the functional's error, so it is taken as level with them, which narrows the chemical potentials' range or fixes them.", "At a charge of 0 the defect can capture an electron from the conduction-band bottom, which frees 3.87 eV. The atoms then move, by 3.1 amu^½ Å in mass-weighted distance, and give 1.38 eV to phonons, so the emission peaks at 2.48 eV. Of that relaxation, 0.53 eV is the correction for the cell's size, mostly for the ions' polarisation beyond it. The motion and its forces are only those within the cell. By the forces that set off that motion, the phonons' mean energy is 81 meV, and so the Huang–Rhys factor is 17. That makes the band 0.79 eV wide at half its height in the cold, and 0.82 eV at 300 K. The two states' parabolas cross 1.1 eV up, which is the classical barrier to capture without light. Any error in HSE06's gap passes into these energies. Stiff modes rule the phonons' mean energy, so the Huang–Rhys factor is a lower bound. In our tests in GaN, this method's emission peaks were 0.15 to 0.9 eV too low.", "By this method a hole also traps itself in the perfect crystal, by 0.73 eV, so no more than the rest of its depth binds it to the defect.", "F₂ and O₂ are taken as no richer than at 1000 K and 1 bar, and all else is at 0 K. With the Fermi level less than 2.39 eV below the conduction-band bottom its energy is below zero, so it would form until it had pushed the Fermi level back.", "Only the nearest neighbours are listed, so longer bonds may be left out. HSE06 often makes so wide a gap too narrow, by a few tenths of an eV or, in the widest, by over 2 eV, so levels may lie further from one edge or both than is given, and one just inside the true gap may be missed. The edges' error also passes into the formation energies of charged states, and of those with a shallow or localised carrier."]}, "run_times": {"this_property": ["Our DFT code, r²SCAN single point (7 atoms, 150 k-points): 5 s on 4 vCPUs (Intel Xeon 6975P-C).", "Our DFT code, HSE06 single point with band energies (7 atoms, 80 k-points, bands at 3 k-points): 20 s on 16 vCPUs (AMD EPYC).", "Our DFT code, r²SCAN single point with band energies (7 atoms, 252 k-points, bands at 4 k-points): 7 s on 4 vCPUs (AMD EPYC).", "Our DFT code, r²SCAN DFPT Γ-point phonons, permittivity and Born charges with their ground state (7 atoms, 150 k-points, further k-points of its own for the field's response): 10 s on 16 vCPUs (AMD EPYC).", "pydefect, finite-size charge corrections, 17 runs: 2 to 4 s each on 4 vCPUs, summing to 48 s.", "Its runs, timed or not, include those on the perfect crystal, and any on an element, but not those behind its hull of competing phases."]}}